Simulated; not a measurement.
{"formula": "RaSiAs2", "space_group": "I-42d", "property": "relaxed structure and formation energy", "method": {"name": "r²SCAN+rVV10", "program": "dft", "known_error": "On compounds with a large volume per atom in our tests, it missed measured formation enthalpies by 0.06 eV per atom and volumes by 1.7% on average."}, "notes": ["A learned potential took the relaxation's first steps, and DFT finished it. No distortion of lower symmetry was looked for, except any that an order of spins or orbitals brings, so the crystal may be unstable against one.", "The values with spin–orbit coupling rest on a further run, with no atom moved. All the others leave it out.", "The hull is built from a list of measured and predicted phases of these elements, in the same method. Most of those were relaxed by a learned potential and then loosely by DFT, which in a few left the potential's cell as it was.", "The formation energy is relative to bcc Ra, diamond Si and grey As.", "Our list of phases has no other structure of this formula, so none was compared.", "Nearly all the compounds of Ra from which the hull is built are copies of like elements' compounds, so a missing competing phase is likelier than usual.", "Radium has no stable isotope, so this crystal is radioactive."], "caution": "Some of these results are doubtful; see the notes after them.", "structure": {"cell": {"a": 7.439, "c": 8.077}, "sites": [["Ra", "4a", 0, 0, 0], ["Si", "4b", 0, 0, 0.5], ["As", "8d", 0.3552, 0.25, 0.125]], "relaxed_in": "r²SCAN+rVV10", "before_relaxation": {"source": "a guess, made by putting other elements into another crystal's structure, with its cell estimated from like compounds, by learned potentials and a fit to DFT's volumes", "space_group": "I-42d", "cell": {"a": 7.486, "c": 8.195}, "sites": [["Ra", "4a", 0, 0, 0], ["Si", "4b", 0, 0, 0.5], ["As", "8d", 0.3589, 0.25, 0.125]]}}, "values": {"formation_energy_eV_per_atom": -0.736, "energy_above_hull_meV_per_atom": 8, "cohesive_energy_eV_per_atom": 3.89, "band_gap_eV": 0.87, "gap_is_direct": true, "least_direct_gap_eV": 0.87, "density_g_per_cm3": 6.0, "volume_Å3_per_atom": 27.94, "magnetic_order": "none", "formation_energy_with_spin_orbit_eV_per_atom": -0.737, "band_gap_with_spin_orbit_eV": 0.86, "least_direct_gap_with_spin_orbit_eV": 0.86, "dimensions_of_bonding": 3, "is_polar": false, "nearest_neighbours_Å": {"Si–As": 2.37, "Ra–As": 3.39}, "neighbours": {"Ra": "8 As (4 at 3.39 and 4 at 3.71 Å)", "Si": "4 As at 2.37 Å [SiAs₄, with angles of 100 and 130°]", "As": "2 Si at 2.37 Å (126° apart) and 4 Ra (2 at 3.39 and 2 at 3.71 Å)"}, "lowest_mixture_of_other_formulas": [{"formula": "Ra3Si4As6", "space_group": "P2_1/m", "share_of_atoms": 0.812, "formation_energy_eV_per_atom": -0.706, "structure_is_by_analogy": true}, {"formula": "RaAs2", "space_group": "Pc", "share_of_atoms": 0.188, "formation_energy_eV_per_atom": -0.91, "structure_is_by_analogy": true}], "energy_above_that_mixture_meV_per_atom": 8}, "notes_on_the_results": {"notes": ["Through its 8 As, Ra shares faces with 4 Ra, edges with 6 Si, and corners with 12 Ra and 4 Si. Through its 4 As, Si shares edges with 6 Ra, and corners with 4 Ra and 4 Si (Si–As–Si 126°).", "The relaxed crystal is itself among the listed phases, one built by analogy with a form of MgSiAs₂.", "No moments survive from a start with parallel spins.", "The band gap is direct, at Γ.", "At its size, the gap in r²SCAN+rVV10 is typically 20 to 40% too narrow, by our tests, and can be under half the real one."]}, "run_times": {"relaxation_and_ground_state": ["The learned potential PET-MAD, first guess at the structure, which DFT may not use (8 atoms): 12 s on 4 vCPUs (AMD EPYC).", "r²SCAN+rVV10 single point, 3 runs (8 atoms): from 19 s (75 k-points) to 46 s (45 k-points, spin-polarised) on 4 vCPUs (Intel Xeon), summing to 1.8 min.", "r²SCAN+rVV10 relaxation (8 atoms, 5×5×5 k-mesh, 6 steps): 99 s on 4 vCPUs (Intel Xeon).", "r²SCAN+rVV10 single point with band energies, 2 runs (8 atoms, 5×5×5 k-mesh): 26 s (bands at 3 k-points) and 49 s (bands at 59 k-points) on 4 vCPUs (Intel Xeon).", "r²SCAN+rVV10+SOC single point with band energies (8 atoms, 75 k-points, bands at 9 k-points): 32 s on 16 vCPUs (Intel Xeon).", "Together these used 28 vCPU-minutes."]}}